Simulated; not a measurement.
{"formula": "Cu3N", "space_group": "Pm-3m", "property": "the optical frequencies, with the atoms that move in each", "method": {"name": "lattice dynamics at Γ, starting from the crystal as relaxed in PBE0", "program": "our DFT code", "run_in": "PBE0", "as_run": ["Our DFT code calculated the vibrations at Γ by perturbation theory in PBE0, for the relaxed crystal."], "in_general": "The harmonic frequencies at the zone centre of the primitive cell are calculated in the ground state's own method and magnetic order, for a metal or an insulator. They leave out the longitudinal shift, anharmonicity and the rest of the zone, so they can't show that a crystal is stable. Against 15 or more crystals' measurements, r²SCAN's and HSE06's highest frequency was typically 2 or 3% off, more if soft. Our DFT code gives the force constants, or VASP the forces on displaced atoms, from which our own scripts take them. The scripts impose the crystal's symmetry and the acoustic sum rule, and find the modes."}, "notes": ["Our DFT code calculated the vibrations at Γ by perturbation theory in PBE0, for the relaxed crystal."], "values": {"lowest_optical_vibration_at_Γ_in_cm⁻¹": 106, "highest_vibration_at_Γ_without_the_longitudinal_shift_in_cm⁻¹": 661}, "structure": {"cell": {"a": 3.819}, "sites": [["Cu", "3c", 0, 0.5, 0.5], ["N", "1b", 0.5, 0.5, 0.5]], "relaxed_in": "PBE0", "starting_structure": "a measured one from the Crystallography Open Database"}, "notes_on_the_results": {"notes": ["Optical vibrations at Γ in cm⁻¹, each with the element that has the largest share of its kinetic energy: 106 (×3, 100% Cu), 175 (×3, 91% Cu), 661 (×3, 84% N). In a polar crystal these are the transverse frequencies.", "Each element's frequency in cm⁻¹, if one of its atoms moved in every primitive cell, all in step, with the other atoms held, as a root mean square over sites and directions: Cu 191 and N 608. That leaves out the forces between an atom and its own copies, the nearest 3.8 Å away, so an atom that moved alone could be far faster. The root mean square of all the frequencies at Γ, with the three acoustic ones as zero, is 346 cm⁻¹."]}, "run_times": {"this_calculation": ["Our DFT code, PBE0 DFPT Γ-point phonons with their ground state (4 atoms, 500 k-points): 1.9 min on 16 vCPUs (AMD EPYC)."]}}